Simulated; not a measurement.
{"formula": "VMnAs", "space_group": "P4/nmm", "property": "magnetic ground state among collinear orders", "method": {"name": "r²SCAN", "program": "dft", "known_error": "On metals of V to Ni other than oxides and halides in our tests, it told rightly whether a magnet has a net moment or is an antiferromagnet in 82 of 96, made strong magnets' net moments 14% too large on average, and gave moments to 13 of 22 that have no magnetic order. Its competing phases and elements may have used one too. Put on one zero, their energies agreed within 0.13 meV per atom in nine of ten, but about one magnetic run in fifty ended in another state."}, "notes": ["The moments are spins alone, and a site's is that within a sphere whose radius is about 0.4 of its atom's shortest bond.", "r²SCAN can give a metal moments that are too large, or that the real one lacks, and can choose the wrong order.", "r²SCAN's large moments on Mn made several metals' volumes over 5% too large in our tests."], "caution": "Some of these results are doubtful; see the notes after them.", "values": {"magnetic_order": "antiferromagnetic", "kind_of_order_is_decided_in_this_method": true, "net_moment_μB_per_formula_unit": 0.0, "site_moments_μB": {"Mn": [3.77, -3.77]}, "list_of_orders": [{"order": "the ground state's order (spins opposed in all of the Mn–Mn pairs at 3.32 Å, none at 5.23 Å, all at 5.26 Å and none at 6.61 Å)", "energy_meV_per_magnetic_atom": -185}, {"order": "spins opposed in none of the Mn–Mn pairs at 3.32 Å, none at 5.23 Å, all at 5.26 Å and all at 6.61 Å", "energy_meV_per_magnetic_atom": -157}, {"order": "spins opposed in half of the Mn–Mn pairs at 3.32 Å, all at 5.23 Å, half at 5.26 Å and all at 6.61 Å", "energy_meV_per_magnetic_atom": -116}, {"order": "spins opposed in half of the Mn–Mn pairs at 3.32 Å, all at 5.23 Å, half at 5.26 Å and none at 6.61 Å", "energy_meV_per_magnetic_atom": -105}, {"order": "parallel spins", "energy_meV_per_magnetic_atom": 0}]}, "structure": {"origin_choice": 2, "cell": {"a": 3.723, "c": 6.461}, "sites": [["V", "2a", 0.75, 0.25, 0], ["Mn", "2c", 0.25, 0.25, 0.3411], ["As", "2c", 0.25, 0.25, 0.7308]], "relaxed_in": "r²SCAN", "starting_structure": "a measured one from the Crystallography Open Database"}, "ground_state": {"method": "r²SCAN", "program": "dft", "energy_above_hull_meV_per_atom": 0}, "notes_on_the_results": {"notes": ["By their coarse meshes of k-points, the list's energies can be several meV off.", "Learned potentials relaxed some other structures of this formula and put them higher, and DFT didn't calculate them, so one may still be lower.", "Spins are opposed in all of the Mn–Mn pairs at 3.34 Å and in none at 3.72 Å. The spins form alternating (001) layers, 2.0 to 4.4 Å apart.", "This is the lowest state found from nine collinear starts. The list's distances and energies, per Mn, are from rougher runs with fewer k-points, on the structure relaxed from parallel spins. With the two compared states relaxed and with the full k-points, this state lies 203 meV per Mn below parallel spins. The list leaves out further states, from −69 up."]}}